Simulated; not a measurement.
{"formula": "Li2Mg2Si4O11", "space_group": "P-1", "property": "electronic permittivity and Born charges", "method": {"name": "HSE06 perturbation theory, with the ions held, on the structure from r²SCAN", "program": "dft", "known_error": "In our tests of HSE06 on 19 crystals without moments, the electronic permittivity was typically 2% from the measured one, and at worst 35% too low."}, "notes": ["The indices and the reflectance, at normal incidence, hold well below the gap and above the vibrations, and the polarisability is by Clausius and Mossotti's relation. A single permittivity is a mean over directions, and the single index and the reflectance follow from the mean electronic permittivity. The principal indices are listed lowest first, and the birefringence is their spread.", "Tensors have x along a and y in the plane of a and b, and a Born tensor is that of the atom at its site's listed position, with a row for each direction of the field. An element's sites are numbered in the structure's order.", "The structure's stability wasn't tested in HSE06.", "The remaining notes are on the crystal's structure and ground state.", "The gap in r²SCAN is typically 20 to 30% too narrow, by our tests."], "structure": {"cell": {"a": 6.881, "b": 7.4, "c": 8.646, "alpha": 99.35, "beta": 101.11, "gamma": 104.73}, "sites": [["Li", "2i", 0.1077, 0.2912, 0.1949], ["Li", "2i", 0.3626, 0.749, 0.8452], ["Mg", "2i", 0.1304, 0.8814, 0.6011], ["Mg", "2i", 0.382, 0.1194, 0.3906], ["Si", "2i", 0.0202, 0.7243, 0.2251], ["Si", "2i", 0.2608, 0.1071, 0.9691], ["Si", "2i", 0.2676, 0.4754, 0.5934], ["Si", "2i", 0.4586, 0.7245, 0.2327], ["O", "2i", 0.0838, 0.9108, 0.3697], ["O", "2i", 0.1006, 0.2381, 0.9425], ["O", "2i", 0.1196, 0.4606, 0.7248], ["O", "2i", 0.1747, 0.3051, 0.4345], ["O", "2i", 0.1779, 0.9046, 0.8417], ["O", "2i", 0.2086, 0.6511, 0.181], ["O", "2i", 0.3188, 0.1149, 0.1569], ["O", "2i", 0.3164, 0.6954, 0.581], ["O", "2i", 0.4364, 0.0845, 0.627], ["O", "2i", 0.4757, 0.2408, 0.9342], ["O", "2i", 0.4806, 0.4537, 0.7043]], "relaxed_in": "r²SCAN", "starting_structure": "a calculated one from the Materials Project"}, "values": {"electronic_permittivity": 2.56, "refractive_index": 1.6, "principal_refractive_indices": [1.59, 1.603, 1.605], "birefringence": 0.015, "reflectance_below_the_gap": 0.053, "electronic_polarisability_Å3_per_formula_unit": 16.6, "electronic_permittivity_tensor": [[2.58, 0, 0], [0, 2.55, -0.02], [0, -0.02, 2.55]], "born_charges_e": [{"site": "Li1", "mean": 1.16, "tensor": [[1.1, 0.01, -0.06], [0.05, 1.14, 0.08], [-0.08, 0.09, 1.25]]}, {"site": "Li2", "mean": 1.09, "tensor": [[1.05, -0.01, 0.06], [-0.06, 1.06, 0.14], [0.09, 0.1, 1.17]]}, {"site": "Mg1", "mean": 2.11, "tensor": [[2.17, 0.01, 0.03], [-0.06, 2.07, 0.14], [0.09, 0.08, 2.1]]}, {"site": "Mg2", "mean": 2.18, "tensor": [[2.16, 0, -0.03], [0.07, 2.14, -0.01], [-0.08, 0.01, 2.22]]}, {"site": "Si1", "mean": 3.18, "tensor": [[3.43, -0.01, 0.04], [0.05, 3.09, -0.31], [0.03, -0.31, 3.03]]}, {"site": "Si2", "mean": 2.99, "tensor": [[2.98, 0.03, 0], [0.02, 2.78, -0.03], [0.01, -0.35, 3.2]]}, {"site": "Si3", "mean": 2.99, "tensor": [[2.96, -0.02, -0.02], [-0.05, 3.2, -0.29], [0.03, 0.06, 2.82]]}, {"site": "Si4", "mean": 3.17, "tensor": [[3.4, -0.01, 0.01], [-0.02, 3.09, -0.32], [-0.03, -0.3, 3.03]]}, {"site": "O1", "mean": -1.72, "tensor": [[-1.59, -0.01, 0.02], [-0.02, -1.74, -0.24], [0.01, -0.24, -1.83]]}, {"site": "O2", "mean": -1.72, "tensor": [[-1.8, 0.53, -0.44], [0.44, -1.48, 0.39], [-0.38, 0.45, -1.87]]}, {"site": "O3", "mean": -1.74, "tensor": [[-1.81, -0.54, 0.5], [-0.48, -1.94, 0.35], [0.4, 0.3, -1.48]]}, {"site": "O4", "mean": -1.69, "tensor": [[-1.57, -0.03, -0.02], [-0.02, -1.65, -0.26], [-0.01, -0.42, -1.85]]}, {"site": "O5", "mean": -1.66, "tensor": [[-1.44, 0.01, 0.01], [0.04, -1.72, -0.41], [0.02, -0.24, -1.81]]}, {"site": "O6", "mean": -1.74, "tensor": [[-2.82, 0.01, -0.02], [0, -1.26, -0.04], [-0.01, -0.05, -1.15]]}, {"site": "O7", "mean": -1.71, "tensor": [[-1.43, -0.02, -0.02], [-0.03, -1.35, 0.21], [-0.03, 0.22, -2.34]]}, {"site": "O8", "mean": -1.73, "tensor": [[-1.56, 0.03, 0], [0.05, -2.27, 0.04], [-0.01, 0.03, -1.37]]}, {"site": "O9", "mean": -1.73, "tensor": [[-1.58, 0.01, -0.02], [-0.01, -1.8, -0.23], [-0.01, -0.21, -1.8]]}, {"site": "O10", "mean": -1.72, "tensor": [[-1.8, -0.54, 0.45], [-0.46, -1.48, 0.39], [0.38, 0.48, -1.89]]}, {"site": "O11", "mean": -1.73, "tensor": [[-1.88, 0.55, -0.5], [0.49, -1.88, 0.4], [-0.41, 0.32, -1.45]]}]}, "ground_state": {"method": "r²SCAN", "program": "dft", "energy_above_hull_meV_per_atom": 13, "magnetic_order": "none"}, "run_times": {"this_property": ["HSE06 single point (38 atoms, 8 k-points): 22 s on 16 vCPUs (Intel Xeon).", "HSE06 DFPT permittivity and Born charges with their ground state (38 atoms, 8 k-points, further k-points of its own for the field's response): 4.7 min on 16 vCPUs (Intel Xeon).", "Together these used 80 vCPU-minutes."]}}